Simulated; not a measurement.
{"formula": "C12H13ClN2O", "space_group": "Pmn2_1", "property": "effective masses", "method": {"name": "r²SCAN+rVV10 without spin–orbit coupling or phonons, as the bare bands' conductivity masses, averaged over each edge's carriers at 300 K", "program": "The DFT code and BoltzTraP2 26.3.1"}, "notes": ["A carrier's mass is the harmonic mean over directions.", "The distance to the next band is the least at one k-point, among the states within 0.1 eV of the edge.", "A density-of-states mass gives the effective density of states at 300 K, and can lie under the conductivity mass where a band isn't parabolic.", "Values are capped at 50 mₑ. A heavier mass is only rough, and the interpolation's noise can make it far too light.", "Coordinates of k are in the reciprocal axes of the conventional cell.", "The remaining notes are on the crystal's structure and ground state.", "In a crystal of molecules, the gap in r²SCAN+rVV10 was typically 35 to 45% narrower than by G₀W₀ in our tests."], "caution": "The crystal's structure or ground state is in some doubt; see the notes after the results.", "values": {"electron_mass_mₑ": 14, "electron_masses_by_direction_mₑ": {"along c": 8.4, "along a": 12, "along b": "over 50"}, "electron_density_of_states_mass_mₑ": 9.5, "effective_density_of_conduction_states_at_300_K_per_cm3": 7.3e+20, "conduction_bottom_at": "Γ", "distance_to_the_next_conduction_band_eV": 0.0, "hole_mass_mₑ": 3.4, "hole_masses_by_direction_mₑ": {"along a": 1.2, "along c": "over 50", "along b": "over 50"}, "hole_density_of_states_mass_mₑ": 7.6, "effective_density_of_valence_states_at_300_K_per_cm3": 5.2e+20, "valence_top_at": "zone-boundary point k = (0, 0.5, 0)", "distance_to_the_next_valence_band_eV": 0.0}, "structure": {"cell": {"a": 6.587, "b": 12.255, "c": 7.109}, "sites": [["C", "2a", 0, 0.0066, -0.0552], ["C", "2a", 0, 0.3646, 0.3614], ["C", "2a", 0, 0.4815, 0.3094], ["C", "2a", 0, 0.5666, 0.4368], ["C", "2a", 0, 0.6078, 0.0508], ["C", "2a", 0, 0.6733, 0.3718], ["C", "2a", 0, 0.7684, 0.5], ["C", "2a", 0, 0.8014, 0.1062], ["C", "4b", 0.1826, 0.9546, -0.0146], ["C", "4b", 0.1839, 0.8514, 0.0665], ["H", "2a", 0, 0.088, 0.8845], ["H", "2a", 0, 0.3554, 0.5139], ["H", "2a", 0, 0.4403, 0.0259], ["H", "2a", 0, 0.5511, 0.5866], ["H", "2a", 0, 0.7413, 0.6455], ["H", "4b", 0.1351, 0.8177, 0.4735], ["H", "4b", 0.1333, 0.3247, 0.301], ["H", "4b", 0.1763, 0.1904, 0.6021], ["H", "4b", 0.1748, 0.0055, 0.4531], ["O", "2a", 0, 0.6251, 0.8822], ["N", "2a", 0, 0.5048, 0.1247], ["N", "2a", 0, 0.6921, 0.1838], ["Cl", "2a", 0, 0.3125, 0.8606]], "relaxed_in": "r²SCAN+rVV10", "starting_structure": "a measured one from the Crystallography Open Database"}, "ground_state": {"method": "r²SCAN+rVV10", "program": "dft", "energy_above_hull_meV_per_atom": 173, "magnetic_order": "none"}, "notes_on_the_results": {"notes": ["Electrons, whose edge lies at Γ: 8.42 mₑ along c, 12.4 along a and 79 along b, with a harmonic mean of 14.1. Their density-of-states mass, with all bands and valleys, is 9.45 mₑ. At the edge's own wavevector, the next band lies 0.27 eV higher. Among the states within 0.1 eV of the edge, that vertical distance falls to zero.", "Holes, whose edge lies at the zone-boundary point k = (0, 0.5, 0): 1.16 mₑ along a, 54 along c and 210 along b, with a harmonic mean of 3.38. Their density-of-states mass, with all bands and valleys, is 7.57 mₑ. At the edge's own wavevector, the next band lies 0.05 eV lower. Among the states within 0.1 eV of the edge, that vertical distance falls to zero.", "The remaining notes are on the crystal's structure and ground state.", "The crystal's relaxation moved far from the starting structure.", "Its volume ends 6% smaller than in the measured structure from which it began. The calculation leaves out thermal and zero-point expansion."], "on_the_method": {"known_error": "We have no test on crystals of molecules or on bands as narrow as its electrons' and holes', whose masses depend strongly on the functional, and whose real carriers often hop as small polarons."}}, "run_times": {"this_property": ["r²SCAN+rVV10 single point with band energies, 5 runs (58 atoms, 18 k-points): from 16 s (bands at 27 k-points) to 1.7 min (bands at 320 k-points) on 16 vCPUs, summing to 5.0 min.", "BoltzTraP2, band interpolation and Boltzmann transport (58 atoms, 8 bands, 393 irreducible k-points): 6 s on 4 vCPUs (Intel Xeon).", "Together these used 80 vCPU-minutes."]}}